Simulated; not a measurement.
{"film": "amorphous GeO₂", "guest": "Sr", "method": "Plane-wave PAW DFT in our DFT code, at Γ, in fixed periodic cells with one added atom of the guest. Many starts were proposed by a learned potential, and r²SCAN found every structure here, with a cutoff of 330 eV, coarse grids and a held total spin. Energies are single points at those structures, with a free spin and the program's search for lower electronic states, in r²SCAN, r²SCAN+rVV10 and PBEsol at 570 eV, and in HSE06 and DD-PBE0 at 510 eV. (The cutoffs are smooth, and the program's warnings quote their upper ends, 10% higher.) Another method may prefer another site, spin or path than r²SCAN's. DD-PBE0 is PBE0 with 1/ε∞ of exact exchange, here 0.4. A full shell with a wide gap was tested for a magnetic state only in r²SCAN. There is no spin–orbit coupling, and no thermal or zero-point term. A cell's highest filled and lowest empty Kohn–Sham levels are given where they lie at the guest, shifted for its images, which can put them outside the gap.", "cells": "The film is modelled by 6 periodic cells, with no surface, which were chosen from 11 for a low energy and a wide gap. First the learned potential PET-MAD-S 1.6 quenched them from the melt at a median rate of about 60 K/ps, with springs to keep hot anions from pairing. r²SCAN, in an earlier build of our DFT code, then aged each by keeping whichever of over 100 local disturbances lowered it, and r²SCAN+rVV10 relaxed it to zero stress. This record uses 2 of them.", "check_against_measurements": "We found no measured energy of solution or charge level to check these against. Ten ions' bonds in silica, two silicate glasses and As₂Se₃ were a mean of 3.7% from those in X-ray absorption, and mostly too long, which missed our mark of 3%. The measured ions have compensating charges nearby, which these lack, and six are in a glass of another composition.", "known_errors": "Cells scatter by a median 0.14 eV, and in 10 trials another seed's first search moved the stablest energy by a mean of 0.15 eV (each about 6% of a typical one), and at worst by 0.65 eV. In cells four times as large, 9 energies at charge +1 moved by a mean of 0.02 eV (about 1%), 16 at +2 by 0.10 eV (2%), and 10 at higher charges by 0.25 eV (5%), and at worst by 0.53 eV. About a tenth of charged sites have a potential that is centred away from the guest, and can be further off. VASP's r²SCAN, at the same structures, differed from 21 energies of solution by a mean of 0.04 eV (1.5%). A search twice as hard found a site over 0.1 eV lower for 16 of 81 charges, and ended that much higher for 3. Real films have rarer and deeper sites, and other defects, than a few small cells do, and their density may differ.", "film_alone": {"atoms_in_a_cell": {"Ge": 36, "O": 72}, "density_g_per_cm3": 3.45, "r²SCAN_permittivity_at_Γ_as_a_median_of_three_cells": {"static": 5.12, "optical": 2.5}, "gap_at_Γ_eV": {"r²SCAN": 4.08, "r²SCAN+rVV10": 4.04, "PBEsol": 3.39, "HSE06": 5.33, "DD-PBE0": 7.73}}, "definitions": "An energy of solution is that of moving one atom from its own crystal (fcc Sr, relaxed in each semilocal method on a dense mesh), or from the vacuum, to the lowest site found in a cell. Any electrons go to or from the middle of that method's gap. A real contact sets another Fermi level, and each eV higher adds the charge × 1 eV, so a negative energy needn't mean that the metal dissolves. A charge is the whole cell's, and needn't be the guest's oxidation state. Its images are corrected by Kumagai and Oba's scheme. Charges from 0 to +2 were tried. A learned potential relaxed over 100 starts in a cell, in its voids and its bonds, and at each charge r²SCAN relaxed the lowest few and some others. The guest replaces no atom, so a slow reaction with the film could end lower. A charge has values only if r²SCAN leaves no loose electron, hole or spin in the film in at least half of the cells, though the film's own bonds may take up or give a pair of electrons. A level under 0 or over the gap lies in a band. Two of the film's atoms count as bonded up to 0.33 Å over their covalent radii's sum, unless both are Si, Ge, B or P and they share two or more N, O or C neighbours. A bond is listed as broken or made only if their distance also changes by over 0.5 Å, and a metal's contacts with metals, Si or Ge aren't listed.", "stablest_charge_at_mid-gap": {"r²SCAN": "+2", "r²SCAN+rVV10": "+2", "PBEsol": "+2", "HSE06": "+2", "DD-PBE0": "+2"}, "its_mean_energy_of_solution_eV": {"from_its_crystal": {"r²SCAN": -5.73, "r²SCAN+rVV10": -5.93, "PBEsol": -5.51}, "from_the_free_atom": {"r²SCAN": -7.56, "r²SCAN+rVV10": -7.91, "PBEsol": -7.33, "HSE06": -7.49, "DD-PBE0": -7.99}}, "mean_charge_levels_over_the_valence_edge_eV": {"r²SCAN": {"+2/0": 2.52}, "r²SCAN+rVV10": {"+2/0": 2.51}, "PBEsol": {"+2/0": 2.16}, "HSE06": {"+2/0": 3.5}, "DD-PBE0": {"+2/0": 5.02}}, "methods_agree_on": {"the_stablest_charge": true, "the_sign_from_its_crystal": true, "the_sign_from_the_free_atom": true}, "by_charge": {"0": {"mean_from_its_crystal_eV": {"r²SCAN": -4.78, "r²SCAN+rVV10": -4.96, "PBEsol": -4.58}, "mean_from_the_free_atom_eV": {"r²SCAN": -6.61, "r²SCAN+rVV10": -6.93, "PBEsol": -6.39, "HSE06": -5.82, "DD-PBE0": -5.68}, "r²SCAN_lowest_sites": {"cell 1": {"from_its_crystal_eV": -4.75, "film's_bonds_changed": {"broken": {"Ge–O": 2}, "made": {"Ge–O": 2}}, "neighbours_Å": "O 2.47, O 2.57, O 2.62, O 2.65, O 2.99, O 3.02, O 3.12", "guest's_Bader_charge_e": 1.74, "cell's_moment_μB": 0, "highest_filled_level": {"over_the_film's_valence_edge_eV": 1.81, "share_on_the_guest": 0.01}, "atoms_within_3.6_Å_of_the_guest_xyz": "O 1.78 -0.83 1.50; O 1.02 -2.27 -0.66; O -0.70 -0.35 -2.50; O 1.67 0.80 -1.90; O -2.62 1.37 0.43; O -2.76 -1.19 -0.19; O -0.64 3.03 -0.42; Ge 0.92 -0.09 -3.29; Ge 2.14 -2.70 0.85"}, "cell 2": {"from_its_crystal_eV": -4.8, "film's_bonds_changed": {"broken": {"Ge–O": 1}, "made": {"Ge–O": 1}}, "neighbours_Å": "O 2.48, O 2.49, O 2.51, O 2.74, O 2.74, O 2.86, O 3.19", "guest's_Bader_charge_e": 1.71, "cell's_moment_μB": 0, "highest_filled_level": {"over_the_film's_valence_edge_eV": 2.05, "share_on_the_guest": 0.0}, "atoms_within_3.6_Å_of_the_guest_xyz": "O 0.56 1.68 1.75; O -1.59 -0.44 1.87; O 0.60 -1.78 1.66; O 0.47 2.59 -0.75; O 2.55 -1.00 0.10; O -2.17 1.79 0.49; O 1.85 -0.87 -2.45; Ge -2.32 1.11 2.14; Ge 0.90 3.14 0.91; Ge 2.30 -1.99 1.58; Ge -0.53 -1.46 3.20"}}}, "+1": {"mean_from_its_crystal_eV": {"r²SCAN": -4.82, "r²SCAN+rVV10": -5.01, "PBEsol": -4.57}, "mean_from_the_free_atom_eV": {"r²SCAN": -6.65, "r²SCAN+rVV10": -6.99, "PBEsol": -6.38, "HSE06": -6.15, "DD-PBE0": -6.29}, "r²SCAN_lowest_sites": {"cell 1": {"from_its_crystal_eV": -4.83, "charge_correction_in_that_eV": 0.38, "film's_bonds_changed": {"broken": {"Ge–O": 1}, "made": {"Ge–O": 1}}, "neighbours_Å": "O 2.49, O 2.52, O 2.57, O 2.72, O 2.76, O 2.78, O 3.02", "guest's_Bader_charge_e": 1.73, "cell's_moment_μB": 1.0, "guest's_Hirshfeld_moment_μB": 0.01, "highest_filled_level": {"over_the_film's_valence_edge_eV": 1.06, "share_on_the_guest": 0.0}, "lowest_empty_level": {"over_the_film's_valence_edge_eV": 2.61, "share_on_the_guest": 0.01}, "atoms_within_3.6_Å_of_the_guest_xyz": "O 1.75 1.71 -0.43; O -2.14 0.65 -1.16; O 0.04 0.45 -2.53; O -0.43 2.61 0.65; O -0.97 0.08 2.58; O 0.15 -2.46 -1.28; O 1.41 -0.98 2.48; Ge 1.24 3.15 0.43; O 2.70 0.13 -2.19; Ge -1.61 1.04 -2.90; Ge 0.55 0.19 3.48"}, "cell 2": {"from_its_crystal_eV": -4.81, "charge_correction_in_that_eV": 0.41, "film's_bonds_changed": {"broken": {"Ge–O": 1}, "made": {"Ge–O": 1}}, "neighbours_Å": "O 2.56, O 2.60, O 2.61, O 2.68, O 2.72, O 2.86, O 3.04", "guest's_Bader_charge_e": 1.73, "cell's_moment_μB": 1.0, "guest's_Hirshfeld_moment_μB": 0.01, "highest_filled_level": {"over_the_film's_valence_edge_eV": 0.45, "share_on_the_guest": 0.0}, "lowest_empty_level": {"over_the_film's_valence_edge_eV": 2.22, "share_on_the_guest": 0.0}, "atoms_within_3.6_Å_of_the_guest_xyz": "O 0.50 1.57 1.96; O -1.63 -0.50 1.97; O 0.48 2.51 -0.53; O 0.57 -1.88 1.82; O 2.49 -1.07 0.29; O -2.18 1.74 0.66; O 1.83 -0.92 -2.25; Ge 0.89 3.05 1.14; Ge -0.53 -1.35 3.14; Ge -2.38 1.08 2.29; Ge 2.32 -2.06 1.75; O 0.40 1.65 -3.14; Ge 1.37 2.61 -2.05"}}}, "+2": {"mean_from_its_crystal_eV": {"r²SCAN": -5.73, "r²SCAN+rVV10": -5.93, "PBEsol": -5.51}, "mean_from_the_free_atom_eV": {"r²SCAN": -7.56, "r²SCAN+rVV10": -7.91, "PBEsol": -7.33, "HSE06": -7.49, "DD-PBE0": -7.99}, "r²SCAN_lowest_sites": {"cell 1": {"charge_correction_in_that_eV": 1.33, "film's_bonds_changed": "none", "neighbours_Å": "O 2.56, O 2.62, O 2.63, O 2.64, O 2.94, O 3.05", "guest's_Bader_charge_e": 1.76, "cell's_moment_μB": 0, "atoms_within_3.6_Å_of_the_guest_xyz": "O 1.85 -0.77 -1.59; O -2.39 0.99 -0.47; O 0.79 1.37 2.09; O -0.22 2.30 -1.29; O 2.25 -1.69 0.83; O -2.40 -1.58 -1.04; O -0.20 -0.40 -3.40; Ge -1.97 2.40 -1.49; Ge 2.63 -2.19 -0.81"}, "cell 2": {"charge_correction_in_that_eV": 1.27, "film's_bonds_changed": "none", "neighbours_Å": "O 2.49, O 2.52, O 2.60, O 2.63, O 2.64, O 2.72", "guest's_Bader_charge_e": 1.72, "cell's_moment_μB": 0, "atoms_within_3.6_Å_of_the_guest_xyz": "O -1.43 1.84 -0.88; O -1.09 1.08 2.00; O -0.02 -1.30 2.25; O 1.95 0.15 -1.76; O 1.66 2.05 0.14; O -0.60 0.05 -2.65; Ge 1.03 -0.28 -3.22; Ge 2.67 1.69 -1.27; Ge -1.49 1.57 -2.64; Ge -0.93 -0.15 3.29; O 2.54 -1.93 1.25; Ge 1.16 -2.66 2.07"}}}}, "doubts": ["Some of these results are doubtful; see the notes after them."], "notes_on_the_results": {"doubts": ["At charge +1 in cell 2, the program questions the state or energy in r²SCAN, r²SCAN+rVV10 and PBEsol (unconfirmed_state)."]}, "run_times": ["the guest's starting places, by geometry alone, 2 runs: 8 to 11 s each on 4 vCPUs (AMD EPYC 9755).", "relaxations with a learned potential, and not DFT, 12 runs (109 atoms): 4 to 18 s each on one shared H100.", "relaxations at each charge, in r²SCAN at the searches' cutoff, in our DFT code, 2 runs (109 atoms): 54 to 64 s each on one H100.", "single points in r²SCAN, then r²SCAN+rVV10, then PBEsol, with the search for lower states, in our DFT code, 8 runs (108 to 109 atoms): 54 to 709 s each on 8 vCPUs (AMD EPYC, AMD EPYC 9755).", "single points in HSE06, then DD-PBE0, with the search for lower states, in our DFT code, 2 runs (108 atoms): 15 s each on one H200.", "single points in HSE06, then DD-PBE0, with the search for lower states, in our DFT code, 6 runs (109 atoms): 17 to 55 s each on one H100.", "relaxations of the film with the guest taken out, in r²SCAN at the searches' cutoff, in our DFT code, 2 runs (108 atoms): 426 to 437 s each on 4 vCPUs (AMD EPYC 9755).", "single points in r²SCAN, with the search for lower states, in our DFT code (108 atoms): 132 s on 8 vCPUs (AMD EPYC 9755).", "the free atom in r²SCAN, in our DFT code (1 atoms): 42 s on 8 vCPUs (AMD EPYC).", "the free atom in r²SCAN+rVV10, in our DFT code (1 atoms): 44 s on 8 vCPUs (AMD EPYC).", "the free atom in PBEsol, in our DFT code (1 atoms): 8 s on 8 vCPUs (AMD EPYC).", "the free atom in HSE06, in our DFT code (1 atoms): 36 s on 8 vCPUs (AMD EPYC).", "the free atom in DD-PBE0, in our DFT code (1 atoms): 107 s on 8 vCPUs (AMD EPYC 9755).", "the guest's own crystal, relaxed in r²SCAN, in our DFT code (1 atoms): 41 s on 8 vCPUs (AMD EPYC).", "the guest's own crystal, relaxed in r²SCAN+rVV10, in our DFT code (1 atoms): 44 s on 8 vCPUs (AMD EPYC).", "the guest's own crystal, relaxed in PBEsol, in our DFT code (1 atoms): 12 s on 8 vCPUs (AMD EPYC)."]}